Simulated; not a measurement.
{"formula": "Na2Ti(PO4)2", "space_group": "P-3", "property": "band gap", "method": {"name": "HSE06, without phonons or spin–orbit coupling, but for the values that name the coupling", "program": "dft"}, "notes": ["HSE06's band edges were sought on its k-mesh, at points where the ground state's bands lie at or near their edges, and where its own levels pointed to a narrower gap. So a place that symmetry doesn't fix is usually taken from those bands, and is only rough.", "Coordinates of k are in the reciprocal axes of the conventional cell."], "structure": {"cell": {"a": 4.867, "c": 8.249}, "sites": [["Na", "2d", "1/3", "2/3", 0.3473], ["Ti", "1a", 0, 0, 0], ["P", "2d", "1/3", "2/3", 0.7985], ["O", "2d", "1/3", "2/3", 0.6163], ["O", "6g", 0.0557, 0.3495, 0.862]], "relaxed_in": "r²SCAN", "starting_structure": "a calculated one, made by putting other elements into a structure from the Materials Project or the Crystallography Open Database and relaxing it with the learned potential PET-OMat"}, "values": {"band_gap_eV": 4.65, "gap_type": "indirect", "valence_top_at": "near k = (0.33, 0.33, 0.13)", "conduction_bottom_at": "L", "least_direct_gap_eV": 4.72, "least_direct_gap_at": "L", "band_gap_with_spin_orbit_eV": 4.64}, "ground_state": {"method": "r²SCAN", "program": "dft", "energy_above_hull_meV_per_atom": 16, "band_gap_eV": 3.36, "magnetic_order": "none"}, "notes_on_the_results": {"notes": ["The gap with spin–orbit coupling is HSE06's, less the 0.01 eV that the coupling takes from the gap in r²SCAN on this structure."], "on_the_method": {"known_error": "In our tests on 35 oxides of early transition metals to which it gave over 4 eV, HSE06's gap was always wider than the measured one, mostly an edge of absorption, by 1.0 eV on average."}}, "run_times": {"this_property": ["HSE06 single point with band energies (13 atoms, 36 k-points, bands at 4 k-points): 16 s on 16 vCPUs (Intel Xeon).", "r²SCAN+SOC single point with band energies (13 atoms, 75 k-points, with a search for the band edges over many further k-points): 14 s on 16 vCPUs (Intel Xeon).", "Together these used 8.0 vCPU-minutes.", "Of these, the runs added for a study of the band edges with spin–orbit coupling (methods run: r²SCAN+SOC) used 3.7 vCPU-minutes.", "A calculation may also rest on runs that weren't added for it."]}}